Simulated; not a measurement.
{"molecule": "GaMe2(OAc)", "what": "The cross section and rate for the ionisation of (acetato)dimethylgallium by electrons, with its polarisability, in the gas", "formula": "C4H9GaO2", "ligands": {"Me": "methyl", "OAc": "acetato"}, "about": "Each species is calculated as one molecule in vacuum, in its lowest form found. Molecules are chosen to fill series, and some have never been made.", "series": ["The ions of MMe2(OAc), in the gas", "The ions of GaMe2X, in the gas", "The ions of GaMeₙ(OAc), in the gas", "The ions of GaMe₃₋ₙ(OAc)ₙ, in the gas"], "method": {"structure": "The lowest form found of the neutral, a singlet, from starts that the learned potential OrbMol-v2 proposed. It was relaxed in ωB97X-D3(BJ), in PySCF.", "cross_section": "The binary-encounter-Bethe (BEB) model of Kim and Rudd (Phys. Rev. A 50, 3954), a formula with no fitted constant, on the binding and kinetic energies of Hartree–Fock orbitals from PySCF 2.15.1. Those are in def2-TZVP. The level with the largest share (100%) of the orbital that ωB97X-D3(BJ)'s ion lacks is moved to ωB97M-V's vertical ionisation energy, as is any that lies above that, and the others keep Hartree–Fock's energies, which are often too deep. The rates depend strongly on those levels, so they're rougher than the peak. It's the total over all the ions that a collision gives, but leaves out excitation followed by autoionisation. Orbitals of like energies are listed together. Atoms beyond Ne have that basis uncontracted, and SBKJC core potentials, after Huo and Kim (Chem. Phys. Lett. 319, 576). Ionisation from those cores is left out.", "on_G₀W₀'s_levels": "The same sum, on ωB97X-D3(BJ)'s orbitals in that basis, with their binding energies from PySCF's G₀W₀ (density-fitted, by analytic continuation), and with no level moved. Each estimates a band of the photoelectron spectrum, without spin–orbit coupling, though beyond about 20 eV a real band often breaks up into satellites. Levels that DFT puts deeper than 40 eV only keep DFT's energies, and are marked so. A level's make-up is Löwdin's, in the free atoms' orbitals.", "dipole_and_polarisability": "ωB97M-V without its VV10 term, in PySCF, with all electrons in x2c-TZVPPall and diffuse functions. The polarisability is the electronic part alone, from the dipole in small static fields."}, "checks_against_measurements": ["On 13 measured peak cross sections of main-group molecules (etchants, CO2 and halides of Si, Ga, Ge and Sn), BEB on Hartree–Fock's levels is off by a mean of 1.54 Å² (20.6%), and it misses the limits that were set beforehand (20% in values, 50% in their differences, and 85% of those with the right sign). Its mean signed error is -9.8%, and its largest is 3.71 Å². Its differences between related molecules are 38% off, and 10 of the 11 that are clearly not zero have the right sign. On those 13, BEB on G₀W₀'s levels is off by 22.7%, and misses the limits too. On 7 more (alcohols, oxides of nitrogen and C2H2), which are too few to judge, the two are off by 12.5% and 20.6%, or 16.1% and 19.5% with a rough value for SiMe4.", "The rates, and the cross sections away from the peak, aren't checked.", "On 240 measured photoelectron bands up to 20 eV, of 50 small closed-shell molecules with no metal (matched in order), G₀W₀ is off by a mean of 0.24 eV (1.6%) and at most 1.0 eV, which passes the limit of 3% that was set beforehand. On 58 measured first bands of closed shells, many with heavy atoms, G₀W₀ is off by a mean of 0.15 eV (1.3%) and at most 0.5 eV, which passes the limit of 3% that was set beforehand. Radicals' aren't checked.", "On 16 measured polarisabilities (of hydrides, halides, three metallocenes and OsO4), ωB97M-V is off by a mean of 0.31 Å³ (3.6%), which passes the limit of 6% that was set beforehand, as do its trends. It had no case like this one, so this counts as unchecked."], "vertical_ionisation_energy_eV": {"ωB97M-V": 9.94, "PBE0-D3(BJ)": 9.71, "r²SCAN-D4": 9.57, "B2GP-PLYP-D3(BJ)": 9.89, "CCSD(T)": 10.04}, "Hartree–Fock_orbitals_[binding_eV,kinetic_eV,electrons]": [[10.6, 34.8, 2, "moved to the ionisation energy"], [12.0, 47.5, 2], [12.7, 61.6, 2], [13.0, 67.9, 2], [14.6, 26.6, 8], [15.0, 38.4, 2], [15.2, 34.0, 2], [15.6, 33.7, 2], [17.6, 38.4, 2], [18.4, 57.2, 2], [18.7, 51.0, 2], [21.0, 58.1, 2], [24.9, 37.5, 4], [27.8, 39.8, 2], [31.5, 347.0, 10], [36.2, 81.6, 2], [39.6, 67.4, 2], [122.7, 166.7, 6], [178.6, 88.6, 2], [306.4, 436.0, 8], [559.5, 794.4, 4]], "BEB_cross_section_Å²": {"10 eV": 0.00719, "12 eV": 0.267, "15 eV": 1.12, "20 eV": 4.23, "30 eV": 9.16, "50 eV": 13.7, "70 eV": 15.0, "100 eV": 15.1, "200 eV": 12.5, "500 eV": 7.73, "1000 eV": 4.82}, "its_peak": {"eV": 84, "Å²": 15.2}, "BEB_rate_coefficient_for_Maxwellian_electrons_m³_per_s": {"kT = 2 eV": {"value": 2e-16, "with_the_methods'_highest_and_lowest_ionisation_energies": [1.9e-16, 2.3e-16]}, "kT = 3 eV": {"value": 1.9e-15, "with_the_methods'_highest_and_lowest_ionisation_energies": [1.9e-15, 2.1e-15]}, "kT = 5 eV": {"value": 1.5e-14, "with_the_methods'_highest_and_lowest_ionisation_energies": [1.5e-14, 1.6e-14]}, "kT = 10 eV": {"value": 8.9e-14, "with_the_methods'_highest_and_lowest_ionisation_energies": [8.9e-14, 9.1e-14]}}, "on_G₀W₀'s_levels": {"G₀W₀_levels_[binding_eV,kinetic_eV,electrons,make-up]": [[10.1, 37.3, 2, "74% C 2p"], [11.0, 54.3, 2, "42% O 2p, 39% C 2p"], [11.3, 67.8, 4, "96% O 2p"], [13.8, 29.0, 6, "56% C 2p, 36% H 1s"], [14.0, 26.9, 2, "59% C 2p, 36% H 1s"], [14.1, 35.0, 4, "50% C 2p"], [14.7, 35.3, 2, "49% C 2p, 31% H 1s"], [16.2, 37.8, 2, "51% C 2p, 35% O 2p"], [16.5, 56.9, 4, "54% O 2p, 23% C 2p"], [18.6, 55.3, 2, "34% O 2p"], [21.8, 45.4, 2, "49% C 2s, 37% H 1s"], [22.1, 52.8, 2, "47% C 2s, 36% H 1s"], [24.4, 63.8, 2, "44% C 2s, 22% H 1s"], [25.7, 338.9, 10, "95% Ga 3d"], [30.4, 80.5, 2, "67% O 2s, 27% C 2p"], [33.6, 67.3, 2, "52% O 2s, 24% C 2s"], [104.8, 165.6, 6, "100% Ga 3p", "DFT's"], [155.6, 87.9, 2, "99% Ga 3s", "DFT's"], [280.3, 435.5, 8, "99% C 1s", "DFT's"], [523.0, 793.8, 4, "100% O 1s", "DFT's"]], "BEB_cross_section_Å²": {"12 eV": 0.377, "15 eV": 1.72, "20 eV": 5.38, "30 eV": 10.9, "50 eV": 15.7, "70 eV": 17.0, "100 eV": 16.9, "200 eV": 14.0, "500 eV": 8.66, "1000 eV": 5.4}, "its_peak": {"eV": 82, "Å²": 17.2}, "BEB_rate_coefficient_for_Maxwellian_electrons_m³_per_s": {"kT = 2 eV": 2.7e-16, "kT = 3 eV": 2.5e-15, "kT = 5 eV": 1.9e-14, "kT = 10 eV": 1.1e-13}, "agreement": "Its first level, at 10.13 eV, is 2% above ωB97M-V's vertical ionisation energy. Its peak is 13% above that on Hartree–Fock's levels, and its rate at kT = 3 eV is 31% above theirs."}, "in_ωB97M-V": {"dipole_moment_D": 0.74, "mean_polarisability_Å³": 12.3}, "atoms_in_ωB97X-D3(BJ)_Å": "Ga 0.000 0.000 0.000; C 1.137 -0.139 -1.583; H 2.194 0.031 -1.325; H 0.842 0.605 -2.338; H 1.061 -1.140 -2.037; C -0.050 -0.981 1.689; H 0.907 -0.889 2.227; H -0.850 -0.595 2.339; H -0.234 -2.054 1.517; O -0.501 1.948 0.322; C -1.654 1.700 -0.157; C -2.713 2.761 -0.221; O -1.891 0.514 -0.552; H -2.258 3.759 -0.252; H -3.329 2.684 0.689; H -3.365 2.597 -1.089", "run_times": ["ωB97X-D3(BJ) relaxations of a neutral species, with its vibrations, and its single points in four functionals and with spin–orbit coupling, and its ions at that structure, its Hartree–Fock orbitals and its dipole in small fields, in PySCF (16 atoms): 573 s on 8 vCPUs (Intel Xeon).", "ωB97X-D3(BJ) single points of a neutral and its cation, with the neutral's Hartree–Fock orbitals and G0W0 levels, in PySCF (16 atoms): 154 s on 8 vCPUs (AMD EPYC)."]}